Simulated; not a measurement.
{"formula": "Ti2Zn5Si", "space_group": "Pbam", "property": "orbital make-up of the electronic states", "method": {"name": "r²SCAN, with Löwdin's projections of the states", "program": "our DFT code", "known_error": "In our tests on 61 crystals, our DFT code and VASP agreed within 0.05 eV on a centre and 1 point on a share nine times in ten, but another choice of orbitals often changes a share by 10 to 60% of itself, and typically moves a centre by 0.1 eV, or by 0.3 for an early metal's d and 0.7 for a metal's p."}, "notes": ["Our DFT code projects the states on free atoms' orbitals, made orthogonal by Löwdin's method, and our own script averages over energy, so counts and shares are approximate.", "A shell's centre is the mean energy of the middle 80% of its filled states, over all its element's atoms, and its marks are the means around their 10% and 90% points. Its count includes its share of the bonds, so a formally empty shell has one too.", "In our tests against measurement (in arXiv:1505.05245 and arXiv:2007.11150), r²SCAN put the d states of Zn and Cd 1.6 to 3.2 eV too high.", "Energies are from the Fermi level, and states are counted down to −17 eV. A shell may have gaps between its marks, so its centre is a mean and needn't be a level. Weight in a distant band can pull a mark far out, and the centre too.", "Densities of states are of both spins, and are converged to about 5%, except beside narrow peaks and in dips. Those at the Fermi level are averaged over about 0.1 eV, so beside a steep edge they take in its tail.", "The rest of the states lies in shells that aren't named, such as most elements' outer s, or in no orbital, as between the atoms. Most metals' empty p shells aren't projected on, so their neighbours' counts and shares take in part of that weight."], "values": {"filled_shells": {"Ti 3d": {"electrons_per_atom": 3.5, "centre_eV": -1.67, "lower_mark_eV": -5.4, "upper_mark_eV": -0.4}, "Zn 3d": {"electrons_per_atom": 9.9, "centre_eV": -7.56, "lower_mark_eV": -8.1, "upper_mark_eV": -7.0}, "Si 3p": {"electrons_per_atom": 3.5, "centre_eV": -3.7, "lower_mark_eV": -7.5, "upper_mark_eV": -1.5}}, "states_at_the_fermi_level_per_eV_per_atom": 0.37, "mean_states_per_eV_per_atom_in_ranges_from_the_fermi_level": {"−1.5 to 0 eV": 0.49, "−0.3 to 0 eV": 0.3, "0 to 0.3 eV": 0.4, "0 to 1.5 eV": 0.39}, "shares_at_the_fermi_level_percent": {"Ti 3d": 73, "Si 3p": 2, "Zn 3d": 2, "the rest": 23}, "states_at_the_fermi_level_per_eV_per_atom_of_its_element": {"Ti 3d": 1.08, "Zn 3d": 0.01, "Si 3p": 0.071}}, "structure": {"cell": {"a": 5.495, "b": 10.989, "c": 3.78}, "sites": [["Ti", "4g", 0.2222, 0.3848, 0], ["Zn", "2b", 0, 0, 0.5], ["Zn", "4g", 0.2241, 0.1331, 0], ["Zn", "4h", 0.0224, 0.753, 0.5], ["Si", "2d", 0, 0.5, 0.5]], "relaxed_in": "r²SCAN", "starting_structure": "a guess, made by putting other elements into another crystal's structure, and relaxing or resizing it with learned potentials"}, "ground_state": {"method": "r²SCAN", "program": "our DFT code", "energy_above_hull_meV_per_atom": 0, "magnetic_order": "none"}, "notes_on_the_results": {"notes": ["Within 1.5 eV of the Fermi level the density of states, per eV and atom and averaged over about 0.1 eV, is highest (0.74) at the upper end of that range. Within 1.5 eV of the Fermi level it is lowest (0.26) at +0.80 eV."]}, "run_times": {"this_property": ["Our DFT code, r²SCAN single point with density of states (16 atoms, 252 k-points, 1,224-point k-mesh for the density of states): 46 s on 16 vCPUs (AMD EPYC)."]}}